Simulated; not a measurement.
{"formula": "La4MgRu", "space_group": "F-43m", "property": "Mössbauer parameters", "of": {"nucleus": "99Ru"}, "method": {"name": "r²SCAN", "program": "dft", "known_error": "In our tests its isomer shifts missed 11 measured ones by 0.06 mm/s on average, of a range of 1.9."}, "notes": ["The parameters are for atoms at rest. Velocities are for the γ ray of 89.4 keV. The coupling is eQVzz, for the excited level's tabulated quadrupole moment Q of +231 mb (Stone, IAEA, INDC(NDS)-0833, 2021).", "The isomer shift is against Ru metal, from the density at the nucleus by a straight line that is fitted to the measured shifts of 11 sites. Four of those are complex ions, which we calculated in salts of our own choice. We haven't compared this nucleus's calculated couplings with measured ones."], "values": {"sites": {"Ru": {"isomer_shift_mm_per_s": 0.18, "quadrupole_coupling_mm_per_s": 0.51, "Vzz_1e21_V_per_m2": 6.6, "asymmetry": 0, "Vzz_axis": "along ⟨111⟩"}}}, "structure": {"cell": {"a": 14.325}, "sites": [["La", "16e", 0.0939, 0.0939, 0.0939], ["La", "24f", 0.3095, 0, 0], ["La", "24g", 0.5634, 0.25, 0.25], ["Mg", "16e", 0.3275, 0.3275, 0.3275], ["Ru", "16e", 0.8858, 0.8858, 0.8858]], "relaxed_in": "r²SCAN", "starting_structure": "a calculated one from the Materials Project"}, "ground_state": {"method": "r²SCAN", "program": "dft", "energy_above_hull_meV_per_atom": 0, "magnetic_order": "none"}, "notes_on_the_results": {"notes": ["By Löwdin's projections, Ru's d orbitals hold 7.50 electrons, and dxy + dx²−y² − (dxz + dyz)/2 − dz² is −0.04, with z along the axis of Vzz. These counts move charge from anions to cations, so they compare only between sites with like neighbours, and to about 0.03 electron. A positive imbalance makes Vzz more positive, but uneven p orbitals, which aren't counted, often outweigh it."]}, "run_times": {"this_property": ["r²SCAN single point with electric field gradients, 2 runs (24 atoms): 15 s (5×5×5 k-mesh) and 26 s (7×7×7 k-mesh) on 16 vCPUs (AMD EPYC).", "r²SCAN single point (24 atoms, 5×5×5 k-mesh): 19 s on 16 vCPUs (AMD EPYC).", "Together these used 16 vCPU-minutes."]}}